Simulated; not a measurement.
{"formula": "Th(SO4)(TeO3)", "space_group": "P2_1/c", "property": "large polarons", "method": {"name": "r²SCAN+rVV10, by Fröhlich's model and Feynman's solution of it, from the band masses, the Born charges and the vibrations at Γ, with the response to a field in r²SCAN", "program": "dft", "known_error": "In our tests on six simple semiconductors and halides, the electrons' coupling lay within 20% of the value that follows from measurements in five (listed by Devreese, arXiv:cond-mat/0004497) and was half of it in CuCl (whose measured phonon we took from memory), and holes, edges of d or f bands and compounds of Pb, Bi or Po weren't tested."}, "notes": ["Spin–orbit coupling is left out. Where an edge is made of the levels of Th or Te, other than s levels, it can change that carrier's mass severalfold, and the other values change with the mass.", "Masses are in electron masses, at the polar phonons' energy from each band edge, and α is the Fröhlich coupling. The model leaves out short-range forces, which can trap a carrier whatever its α.", "Here k is in the reciprocal vectors of the cell that is given.", "The remaining notes are on the crystal's structure and ground state.", "The gap in r²SCAN+rVV10 is typically 20 to 30% too narrow, by our tests."], "structure": {"cell": {"a": 7.453, "b": 13.799, "c": 5.649, "beta": 109.7}, "sites": [["Th", "4e", 0.0887, 0.1329, 0.4186], ["Te", "4e", 0.2424, 0.6266, 0.7728], ["S", "4e", 0.391, 0.1373, 0.1073], ["O", "4e", 0.0695, 0.7197, 0.8234], ["O", "4e", 0.0882, 0.585, 0.4598], ["O", "4e", 0.1386, 0.5412, 0.956], ["O", "4e", 0.2611, 0.218, 0.1331], ["O", "4e", 0.3217, 0.0977, 0.8508], ["O", "4e", 0.3705, 0.0646, 0.2922], ["O", "4e", 0.4144, 0.6728, 0.3246]], "relaxed_in": "r²SCAN+rVV10", "starting_structure": "a measured one from the Crystallography Open Database"}, "values": {"electron_frohlich_coupling": 7.77, "electron_polaron_binding_meV": null, "electron_polaron_mass_m_e": null, "hole_frohlich_coupling": null, "hole_polaron_binding_meV": null, "hole_polaron_mass_m_e": null, "mean_longitudinal_polar_phonon_meV": 52}, "ground_state": {"method": "r²SCAN+rVV10", "program": "dft", "energy_above_hull_meV_per_atom": 0, "magnetic_order": "none"}, "notes_on_the_results": {"notes": ["ε∞ is 3.62 and ε₀ is 12.2, and 1/ε∞ − 1/ε₀, as a mean over directions, is 0.194. The longitudinal polar modes that screen most lie between 22 and 141 meV. One mean stands for them only roughly.", "Electrons, at a point near k = (0.24, 0, −0.3): the conductivity mass is 6.8, and α uses ⟨√m⟩² = 5.3. Summed over the polar modes, α is 7.77, and with a mean phonon of 51 meV the length √(ħ/2mω) is 3.7 Å. The polaron is bound by 480 meV, and its mass is 240. With the band's anisotropy, the coupling adds to the polaron's mass, to first order, as α = 8.98 would in a round band. By direction and band, the masses run from about 2.9 to 16 or more, so one mass stands for them only roughly. The polaron's binding and mass count as no value, since so strongly coupled a carrier may well trap itself and hop, which a large polaron's model doesn't describe. Many carriers would lie further from the edge than the band was followed, so the conductivity mass and the polaron's mass are rough.", "Holes, at a point near k = (0.17, 0.25, −0.33): the conductivity mass is 7.3, and α uses ⟨√m⟩² = 6.6. Summed over the polar modes, α is 8.63, and with a mean phonon of 51 meV the length √(ħ/2mω) is 3.4 Å. The polaron is bound by 556 meV, and its mass is 440. With the band's anisotropy, the coupling adds to the polaron's mass, to first order, as α = 9.71 would in a round band. By direction and band, the masses run from about 2.5 to 28 or more, so one mass stands for them only roughly. The polaron's binding and mass are unsure, since so strongly coupled a carrier may well trap itself and hop, which a large polaron's model doesn't describe. None of these numbers for the holes counts as a value, since in some directions their band turns back short of the energy at which its mass is fitted, so that the fitted masses jump from one direction to the next.", "Each band within 0.12 eV of an edge is calculated out to 0.4 Å⁻¹ from it, and interpolated smoothly between the calculated directions. The conductivity mass is from the carriers' mean squared speed in those bands, by Boltzmann's weights. Their kT is set to two fifths of the phonons' energy, so that a parabolic band's current would be carried at that energy.", "For the coupling and the range of masses, a band is taken as a parabola in each direction, which understates α and the polaron's mass where it flattens further out. Where it doesn't reach the phonons' energy, the parabola is fitted where it comes nearest to that, and is rough. In the coupling, a split-off band counts by its Boltzmann factor at 300 K, or is left out if it's over 0.04 eV away and flat in some direction. A polaron's mass is the conductivity mass times the factor that Feynman's whole solution gives for the ellipsoid that best fits its band."]}, "run_times": {"this_property": ["r²SCAN+rVV10 finite-difference Γ-point phonons with their ground state (40 atoms, 24 k-points): 18 min on 16 vCPUs (Intel Xeon).", "r²SCAN DFPT permittivity and Born charges with their ground state (40 atoms, 24 k-points, further k-points of its own for the field's response): 45 s on 16 vCPUs (Intel Xeon).", "r²SCAN+rVV10 single point with band energies, 4 runs (40 atoms, 24 k-points): from 8 s (bands at 1 k-point) to 3.4 min (bands at 393 k-points) on 16 vCPUs (Intel Xeon), summing to 5.0 min.", "Together these used 6.3 vCPU-hours."]}}